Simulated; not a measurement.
{"formula": "GeMoO4", "space_group": "I4_1md", "property": "spontaneous polarisation and its reversal", "method": {"name": "r²SCAN+U (U = 2.7 eV on Mo), with a search for a non-polar structure from which the Berry phase could be followed, at 0 K", "program": "The DFT code, with our own scripts for that search", "known_error": "The error of these figures isn't known, since our tests against measurement counted no such run."}, "notes": ["References were sought only in the crystal's primitive cell. An antipolar order that needs a larger cell wasn't tried, and could lie far lower, even below the crystal.", "The remaining notes are on the crystal's structure and ground state.", "The gap in r²SCAN+U may be too narrow, but a U on Mo or W can also open a gap in a crystal that is really a metal.", "r²SCAN+U can choose the wrong magnetic order, or give one to a crystal that really has none."], "caution": "Some of these results are doubtful; see the notes after them.", "values": {"spontaneous_polarisation_μC_per_cm2": null, "switching_barrier_upper_bound_meV_per_atom": null, "polar_well_depth_upper_bound_meV_per_atom": null, "ideal_switching_field_upper_bound_MV_per_cm": null}, "structure": {"cell": {"a": 6.404, "c": 6.113}, "sites": [["Ge", "4a", 0, 0, 0], ["Mo", "4a", 0, 0, 0.4978], ["O", "8b", 0, 0.304, 0.0169], ["O", "8b", 0, 0.3067, 0.485]], "relaxed_in": "r²SCAN+U (U = 2.7 eV on Mo)", "starting_structure": "a calculated one from the Alexandria database"}, "ground_state": {"method": "r²SCAN+U", "program": "dft", "energy_above_hull_meV_per_atom": 32, "magnetic_order": "ferromagnetic"}, "notes_on_the_results": {"notes": ["No polarisation or barrier is given. The reference is a non-polar structure halfway to the reversed crystal, but it came out with no gap, or one under 0.15 eV, which in a magnet may be a failing of the calculation. Each atom is taken straight to a nearby place of its kind in the reversed copy, so routes on which a group turns far, and most on which layers slide, aren't tried.", "Relaxed with its symmetry held, the reference has space group I4_1/amd, and came out 241 meV per atom above the crystal.", "With its own axes and origin (choice 2), it has a = 6.542 Å and c = 6.307 Å, with Ge at 4a (0, 0.75, 0.125), Mo at 4b (0, 0.25, 0.375) and O at 16h (0, 0.0624, 0.6778).", "This reference did relax, but we give no depth for the polar well where a calculation on its route failed or is in doubt.", "With a U this crystal's electrons have several states, which weren't searched again in the reference. That could therefore lie lower, so its energy, the well's depth and the field aren't given as values. Where a reference slides back into the crystal, it is relaxed again from a symmetric filling of the orbitals, which can leave it tens of meV per atom too high.", "The remaining notes are on the crystal's structure and ground state.", "The gap depends on the magnetic order: on the k-points of the final runs in r²SCAN+U, an order with opposed spins at +10.7 meV per Mo has a gap about 0.5 eV wider than the given order's."]}, "run_times": {"this_property": ["r²SCAN+U relaxation, 13 runs (12 atoms, spin-polarised): from 13 s (6×6×6 k-mesh, 5 steps) to 34 s (192 k-points, 13 steps) on 16 vCPUs (AMD EPYC), summing to 4.4 min.", "r²SCAN+U relaxation (12 atoms, 4×4×4 k-mesh, spin-polarised, 5 steps): 24 s on 4 vCPUs (AMD EPYC).", "r²SCAN+U single point (12 atoms, 9×9×9 k-mesh, spin-polarised): 15 s on 16 vCPUs (AMD EPYC).", "Together these used 75 vCPU-minutes."]}}